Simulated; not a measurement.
{"formula": "RaPH", "space_group": "R3m", "property": "spin–orbit splittings at the band edges", "method": {"name": "r²SCAN with spin–orbit coupling", "program": "dft", "known_error": "In our tests on 11 semiconductors with no atom heavier than tellurium, r²SCAN's split-off energies were typically 5% under the measured ones (in Carrier and Wei, arXiv:cond-mat/0403409), while its gaps are usually too narrow, and its spin splittings have had only one test against measurement (Sakano et al., arXiv:1205.3005)."}, "notes": ["The bands, and so the gap, were made self-consistent with spin–orbit coupling, with no atom moved.", "Coordinates of k are in the reciprocal axes of the conventional cell.", "The remaining notes are on the crystal's structure and ground state.", "Nearly all the compounds of Ra from which the hull is built are copies of like elements' compounds, so a missing competing phase is likelier than usual.", "The gap in r²SCAN+rVV10 is typically 20 to 30% too narrow, by our tests."], "values": {"r²SCAN_gap_without_the_coupling_eV": 1.28, "r²SCAN_gap_with_the_coupling_eV": 1.21, "valence_top_at": "Γ", "conduction_bottom_at": "near k = (0.01, 0.49, 1)", "valence_spin_splitting_meV": 0, "valence_spin_splitting_coefficient_α_eV_Å": "under 0.05", "conduction_spin_splitting_meV": 4, "conduction_spin_splitting_coefficient_α_eV_Å": 0.21}, "structure": {"cell": {"a": 5.066, "c": 10.81}, "sites": [["Ra", "3a", 0, 0, 0], ["P", "3a", 0, 0, 0.4957], ["H", "3a", 0, 0, 0.3622]], "relaxed_in": "r²SCAN+rVV10", "starting_structure": "a guess, made by putting other elements into another crystal's structure, with its cell estimated from like compounds, by learned potentials and a fit to DFT's volumes"}, "ground_state": {"method": "r²SCAN+rVV10", "program": "dft", "energy_above_hull_meV_per_atom": 0, "magnetic_order": "none"}, "notes_on_the_results": {"notes": ["Without the coupling, neither edge is a threefold level that lies clear of the other bands, so no split-off energy is given.", "Spins at the valence edge: the band's two branches lie within 1 meV of each other. Near Γ they have no splitting that is linear in k, or one with a coefficient under 0.05 eV Å. The fit gives about 0.008, which is too small to be resolved here.", "Spins at the conduction edge: the band's two branches lie 4.1 meV apart. The edge lies 0.010 Å⁻¹ from the zone-boundary point k = (0, 0.5, 1), where time reversal makes them meet, and 1.1 meV lower than the band there. Near that point they part by 2αk, with a linear coefficient α of 0.21 eV Å along [1 0 0], 0.09 roughly along [1 2 0], and next to nothing at right angles to both. The spins mix Rashba's pattern with Dresselhaus's. Their component along any one axis makes up at most 84% of their squared length, with each direction of k weighted by its splitting squared. The points that are equivalent to it, or nearly, have other axes, and over them all the share is 36%. Rashba's pattern makes up 68% of the spins' squared length, with the same weights."]}, "run_times": {"this_property": ["r²SCAN single point, 2 runs (3 atoms): 4 s (5×5×5 k-mesh) and 6 s (8×8×8 k-mesh) on 4 vCPUs (Intel Xeon).", "r²SCAN single point with band energies, 3 runs (3 atoms, 5×5×5 k-mesh): from 3 s (bands at 11 k-points) to 11 s (bands at 91 k-points) on 4 vCPUs (Intel Xeon), summing to 18 s.", "r²SCAN+SOC single point with band energies (3 atoms, 5×5×5 k-mesh, with a search for the band edges over many further k-points): 27 s on 4 vCPUs (Intel Xeon).", "Together these used 3.7 vCPU-minutes."]}}